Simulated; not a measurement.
{"formula": "CsCuBr3", "space_group": "C222_1", "property": "surface energy and band edges", "of": {"face": "(0 1 1)", "termination": "half a plane of Br, with CuBr at 0.23 Å beneath it as cut"}, "method": {"name": "r²SCAN+rVV10 on a slab, with HSE06 for the band edges that are marked so", "program": "dft", "known_error": "Magnets with a gap are untested, and on ten faces of other crystals ionisation energies were on average 0.8 eV too low in r²SCAN and 0.4 eV off in HSE06, and up to 1.7 and 1.1 too low."}, "notes": ["The slab was started in the crystal's magnetic order, and no other was tried at the face.", "The moments are sizes, for each element's outermost atoms, however deep those lie. Each is within a sphere whose radius is about 0.4 of its atom's shortest bond, so a change in that bond at the face changes the value by that alone.", "The cut leaves half of one plane on each side, and a face that ends in a whole plane can have very different values.", "The cut breaks 14.9 Cs–Br (3.62 to 3.97 Å) and 4.5 Cu–Br (2.51 to 3.01 Å) bonds per nm², for the two new faces together.", "The slab's atoms weren't shaken in DFT, so any distortion that orders the orbitals at the face may have been missed. In our tests with a U on six faces whose ions have a choice of orbitals, shaking lowered two surface energies, by 12 and 23%.", "The slab is bare and stoichiometric. A learned potential (PET-OMat) chose its cut and starting positions, from which r²SCAN+rVV10 relaxed it, with its middle held. A reconstruction may have been missed.", "The remaining notes are on the crystal's structure and ground state.", "Without a U, the gap in r²SCAN+rVV10 of a compound with moments on an open d shell can be several times too narrow.", "r²SCAN+rVV10 can choose the wrong magnetic order, or give one to a crystal that really has none."], "caution": "The crystal's structure or ground state is in some doubt; see the notes after the results.", "values": {"surface_energy_J_per_m2": 0.26, "ionisation_energy_eV": 6.31, "electron_affinity_eV": 5.73, "ionisation_energy_hse06_eV": 7.03, "electron_affinity_hse06_eV": 5.23, "gap_at_face_eV": 0.58, "tensile_surface_stress_averaged_over_directions_N_per_m": 0.1, "outer_atoms_move_out_from_slab_middle_A": {"Br": 0.17}, "moment_within_spheres_of_topmost_atoms_μB": {"Cu": 0.49}, "their_moment_within_spheres_in_the_crystal_μB": {"Cu": 0.39}}, "structure": {"cell": {"a": 7.546, "b": 12.673, "c": 12.462}, "sites": [["Cs", "4a", -0.0185, 0, 0], ["Cs", "4b", 0, 0.3239, 0.25], ["Cu", "8c", -0.01, 0.343, 0.8772], ["Br", "4a", 0.4899, 0, 0], ["Br", "4b", 0, 0.8097, 0.25], ["Br", "8c", 0.2442, 0.4247, 0.7261], ["Br", "8c", 0.291, 0.2387, 0.4881]], "relaxed_in": "r²SCAN+rVV10", "starting_structure": "a measured one from the Crystallography Open Database", "slab": {"atoms": 120, "thickness_A": 26.7, "surface_cell": {"a": 7.55, "b": 17.77, "gamma": 90.0}}}, "ground_state": {"method": "r²SCAN+rVV10", "program": "dft", "energy_above_hull_meV_per_atom": 0, "magnetic_order": "antiferromagnetic"}, "notes_on_the_results": {"notes": ["Another cut of this face gives 0.29 J/m².", "The remaining notes are on the crystal's structure and ground state.", "The crystal's relaxation moved far from the starting structure."]}, "run_times": {"this_property": ["The learned potential PET-OMat, first guess at the structure, which DFT may not use (40 atoms): 10 s on 4 vCPUs (Intel Xeon).", "The learned potential PET-OMat, screening and relaxations of candidate slabs, 4 runs: from 78 s (at most 96 atoms, 1 face) to 6.0 min (at most 96 atoms, 7 faces) on 16 vCPUs, summing to 13 min.", "r²SCAN+rVV10 relaxation in a fixed cell, 12 runs (spin-polarised, cell with vacuum): from 47 s (40 atoms, 6 k-points, 5 steps) to 10 min (120 atoms, 6 k-points, 6 steps) on 16 vCPUs, summing to 45 min.", "r²SCAN+rVV10 single point, 22 runs (spin-polarised): from 26 s (40 atoms, 36 k-points) to 4.8 min (120 atoms, 8 k-points, cell with vacuum) on 16 vCPUs, summing to 52 min.", "r²SCAN+rVV10 single point with band energies, 8 runs (spin-polarised): from 32 s (40 atoms, 12 k-points, bands at 1 k-point) to 26 min (120 atoms, 8 k-points, bands at 14 k-points, cell with vacuum) on 16 vCPUs, summing to 75 min.", "HSE06 single point with band energies (40 atoms, 4 k-points, bands at 2 k-points, spin-polarised): 4.0 min on 32 vCPUs (Intel Xeon).", "HSE06 single point, 6 runs (spin-polarised, cell with vacuum): from 8.9 min (80 atoms, 3 k-points) to 22 min (80 atoms, 4 k-points) on 16 vCPUs, summing to 91 min.", "Together these used 76 vCPU-hours.", "These runs were for 6 cuts of its faces together."]}}